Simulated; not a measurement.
{"formula": "PtCu9Au2", "space_group": "P4/mmm", "property": "orbital make-up of the electronic states", "method": {"name": "r²SCAN, with Löwdin's projections of the states", "program": "our DFT code", "known_error": "In our tests on 61 crystals, our DFT code and VASP agreed within 0.05 eV on a centre and 1 point on a share nine times in ten, but another choice of orbitals often changes a share by 10 to 60% of itself, and typically moves a centre by 0.1 eV, or by 0.3 for an early metal's d and 0.7 for a metal's p."}, "notes": ["Our DFT code projects the states on free atoms' orbitals, made orthogonal by Löwdin's method, and our own script averages over energy, so counts and shares are approximate.", "A shell's centre is the mean energy of the middle 80% of its filled states, over all its element's atoms, and its marks are the means around their 10% and 90% points. Its count includes its share of the bonds, so a formally empty shell has one too.", "Energies are from the Fermi level, and states are counted down to −12 eV. A shell may have gaps between its marks, so its centre is a mean and needn't be a level. Weight in a distant band can pull a mark far out, and the centre too.", "Densities of states are of both spins, and are converged to about 5%, except beside narrow peaks and in dips. Those at the Fermi level are averaged over about 0.1 eV, so beside a steep edge they take in its tail.", "These states are calculated without spin–orbit coupling, which would split Au 5d and Pt 5d."], "caution": "Some of these results are doubtful; see the notes after them.", "structure": {"cell": {"a": 3.718, "c": 11.139}, "sites": [["Pt", "1a", 0, 0, 0], ["Cu", "1c", 0.5, 0.5, 0], ["Cu", "2e", 0, 0.5, 0.5], ["Cu", "2h", 0.5, 0.5, 0.3311], ["Cu", "4i", 0, 0.5, 0.1626], ["Au", "2g", 0, 0, 0.3314]], "relaxed_in": "r²SCAN", "starting_structure": "a calculated one from the Alexandria database"}, "values": {"filled_shells": {"Pt 5d": {"electrons_per_atom": 9.3, "centre_eV": -3.33, "lower_mark_eV": -5.4, "upper_mark_eV": -1.0}, "Cu 3d": {"electrons_per_atom": 9.8, "centre_eV": -2.68, "lower_mark_eV": -4.4, "upper_mark_eV": -1.5}, "Au 5d": {"electrons_per_atom": 9.7, "centre_eV": -5.25, "lower_mark_eV": -6.5, "upper_mark_eV": -2.3}}, "states_at_the_fermi_level_per_eV_per_atom": 0.22, "mean_states_per_eV_per_atom_in_ranges_from_the_fermi_level": {"−1.5 to 0 eV": 0.66, "−0.3 to 0 eV": 0.23, "0 to 0.3 eV": 0.21, "0 to 1.5 eV": 0.26}, "shares_at_the_fermi_level_percent": {"Cu 3d": 27, "Pt 5d": 7, "Au 5d": 4, "the rest": 62}, "states_at_the_fermi_level_per_eV_per_atom_of_its_element": {"Pt 5d": 0.19, "Cu 3d": 0.077, "Au 5d": 0.052}}, "ground_state": {"method": "r²SCAN", "program": "our DFT code", "energy_above_hull_meV_per_atom": 0, "magnetic_order": "none"}, "notes_on_the_results": {"notes": ["Within 1.5 eV of the Fermi level the density of states, per eV and atom and averaged over about 0.1 eV, is highest (1.94) at the lower end of that range. Within 1.5 eV of the Fermi level it is lowest (0.21) at +0.05 eV.", "The rest of the states lies in shells that aren't named, such as most elements' outer s, or in no orbital, as between the atoms. At the Fermi level it is so large that the named shells are a poor description. Most metals' empty p shells aren't projected on, so their neighbours' counts and shares take in part of that weight."]}, "run_times": {"this_property": ["Our DFT code, r²SCAN single point with density of states (12 atoms, 400 k-points, 1,944-point k-mesh for the density of states): 34 s on 16 vCPUs (AMD EPYC)."]}}